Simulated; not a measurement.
{"formula": "CsAuF3", "space_group": "C2/m", "property": "effective masses", "method": {"name": "r²SCAN without spin–orbit coupling or phonons, as the bare bands' conductivity masses, averaged over each edge's carriers at 300 K", "program": "The DFT code and BoltzTraP2 26.3.1", "known_error": "We have no test on the edges of a gap that may lie between d levels, whose masses depend strongly on the functional."}, "notes": ["A carrier's mass is the harmonic mean over directions.", "The distance to the next band is the least at one k-point, among the states within 0.1 eV of the edge.", "Spin–orbit coupling on its heavy atoms can change the masses markedly.", "Values are capped at 50 mₑ. A heavier mass is only rough, and the interpolation's noise can make it far too light.", "Coordinates of k are in the reciprocal axes of the conventional cell.", "The remaining notes are on the crystal's structure and ground state.", "In our tests on compounds of Rh, Ir, Pd, Pt or Au with oxygen or a halogen, the gap in r²SCAN was typically 30 to 50% narrower than HSE06's, which may itself be too wide.", "With spin–orbit coupling a gap in r²SCAN is usually too narrow, so it needn't be nearer the real one than the gap without."], "caution": "Some of these results are doubtful; see the notes after them.", "values": {"electron_mass_mₑ": 1.1, "electron_masses_by_direction_mₑ": {"along c": 0.52, "along b": 1.1, "normal to the bc plane": "over 50"}, "electron_density_of_states_mass_mₑ": 3.5, "effective_density_of_conduction_states_at_300_K_per_cm3": 1.7e+20, "conduction_bottom_at": "zone-boundary point k = (0.5, 0.5, 0)", "distance_to_the_next_conduction_band_eV": 2.62, "hole_mass_mₑ": 1.4, "hole_masses_by_direction_mₑ": {"along c": 0.94, "along b": 1.1, "normal to the bc plane": 5.3}, "hole_density_of_states_mass_mₑ": 4.3, "effective_density_of_valence_states_at_300_K_per_cm3": 2.2e+20, "valence_top_at": "near k = (0.4, 0, −0.41)", "distance_to_the_next_valence_band_eV": 0.4}, "structure": {"cell": {"a": 11.43, "b": 6.388, "c": 7.028, "beta": 125.58}, "sites": [["Cs", "4i", 0.253, 0, 0.7624], ["Au", "2a", 0, 0, 0], ["Au", "2d", 0, 0.5, 0.5], ["F", "4i", 0.2105, 0, 0.146], ["F", "8j", 0.0204, 0.2841, 0.3236]], "relaxed_in": "r²SCAN", "starting_structure": "a calculated one from the Open Quantum Materials Database"}, "ground_state": {"method": "r²SCAN", "program": "dft", "energy_above_hull_meV_per_atom": 39, "magnetic_order": "none"}, "notes_on_the_results": {"notes": ["Electrons, whose edge lies at the zone-boundary point k = (0.5, 0.5, 0): 0.52 mₑ along c, 1.09 along b and 3600 normal to the bc plane, with a harmonic mean of 1.05. Their density-of-states mass, with all bands and valleys, is 3.51 mₑ. At the edge's own wavevector, the next band lies 3.31 eV higher. Among the states within 0.1 eV of the edge, that vertical distance falls to about 2.62 eV.", "The valence band comes within 0.02 eV of its top at a point near k = (0, 0.39, 0) too.", "HSE06 puts a band edge in another valley, so the masses may differ from these."]}, "run_times": {"this_property": ["r²SCAN single point with band energies, 2 runs (10 atoms, 48 k-points): 7 s (bands at 2 k-points) and 15 s (bands at 82 k-points) on 4 vCPUs.", "r²SCAN single point with band energies, 4 runs (10 atoms, 48 k-points): from 6 s to 20 s (both of those: bands at 320 k-points) on 16 vCPUs, summing to 52 s.", "BoltzTraP2, band interpolation and Boltzmann transport (10 atoms, 2 bands, 596 irreducible k-points): 5 s on 4 vCPUs (AMD EPYC).", "Together these used 16 vCPU-minutes."]}}